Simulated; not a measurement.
{"formula": "CuRe2(NH3)4O8", "space_group": "P-1", "property": "relaxed structure and formation energy", "method": {"name": "r²SCAN+rVV10", "program": "dft", "known_error": "On molecular and organic crystals with hydrogen in our tests, none with a Hubbard U, it put 14 formation energies 0.1 eV per atom below their measured enthalpies, and made volumes 5% too small, on average. Its competing phases and elements may have used any of our builds. Put on one zero, their energies agreed within 0.13 meV per atom in nine of ten, but about one magnetic run in fifty ended in another state."}, "notes": ["The values with spin–orbit coupling rest on a further run, with no atom moved and the spins started along c. All the others leave it out.", "The hull is built from a list of measured and predicted phases of these elements, in the same method. Most of those were relaxed by a learned potential and then loosely by DFT, which in a few left the potential's cell as it was.", "In our tests the cohesive energies of 22 transition metals missed by 0.4 eV per atom on average, and a compound carries its elements' errors in proportion.", "The formation energy leaves out zero-point energy, which matters with so much hydrogen, and in our tests those of compounds rich in N–H bonds lay 0.06 to 0.19 eV per atom below their measured enthalpies.", "The cohesive energy is relative to free atoms, and not to free molecules.", "A label such as O1 counts that element's sites, in the structure's order.", "Our list of phases has no other structure of this formula, so none was compared.", "r²SCAN binds monovalent Cu in oxides too weakly against divalent Cu and the metal, by about 0.1 eV for each Cu atom in our test against measurement. So it makes Cu₂O unstable against CuO and Cu, though the real one is stable.", "Without a U, the gap in r²SCAN+rVV10 of a compound with moments on an open d shell can be several times too narrow.", "r²SCAN+rVV10 can choose the wrong magnetic order, or give one to a crystal that really has none."], "caution": "Some of these results are doubtful; see the notes after them.", "structure": {"cell": {"a": 6.448, "b": 6.682, "c": 7.31, "alpha": 67.28, "beta": 80.05, "gamma": 70.64}, "sites": [["Cu", "1a", 0, 0, 0], ["Re", "2i", 0.4091, 0.6477, 0.7178], ["O", "2i", 0.226, 0.8436, 0.542], ["O", "2i", 0.3077, 0.6905, 0.9398], ["O", "2i", 0.3338, 0.3109, 0.3481], ["O", "2i", 0.4185, 0.3774, 0.7353], ["N", "2i", 0.0295, 0.2274, 0.7254], ["N", "2i", 0.2254, 0.0745, 0.1031], ["H", "2i", 0.0022, 0.179, 0.6177], ["H", "2i", 0.0875, 0.6222, 0.2847], ["H", "2i", 0.1699, 0.1336, 0.2172], ["H", "2i", 0.1774, 0.2607, 0.6892], ["H", "2i", 0.2957, 0.1876, 0.9958], ["H", "2i", 0.3469, 0.9269, 0.1599]], "relaxed_in": "r²SCAN+rVV10", "before_relaxation": {"source": "a calculated one from the Open Quantum Materials Database", "space_group": "P-1", "cell": {"a": 6.331, "b": 6.587, "c": 7.322, "alpha": 67.26, "beta": 80.13, "gamma": 70.64}, "sites": [["Cu", "1a", 0, 0, 0], ["Re", "2i", 0.4104, 0.6461, 0.7173], ["O", "2i", 0.2222, 0.8441, 0.5373], ["O", "2i", 0.3067, 0.6961, 0.9393], ["O", "2i", 0.3228, 0.3151, 0.3504], ["O", "2i", 0.4175, 0.3665, 0.7415], ["N", "2i", 0.0329, 0.2301, 0.7285], ["N", "2i", 0.2249, 0.0766, 0.1059], ["H", "2i", 0.0098, 0.1808, 0.6182], ["H", "2i", 0.0882, 0.6165, 0.2828], ["H", "2i", 0.1663, 0.1346, 0.2215], ["H", "2i", 0.1848, 0.2639, 0.6987], ["H", "2i", 0.2955, 0.1933, 0.9979], ["H", "2i", 0.3503, 0.9255, 0.1616]]}}, "values": {"formation_energy_eV_per_atom": -0.941, "energy_above_hull_meV_per_atom": 11, "cohesive_energy_eV_per_atom": 4.28, "band_gap_eV": 1.78, "gap_is_direct": false, "least_direct_gap_eV": 2.39, "density_g_per_cm3": 3.83, "volume_Å3_per_atom": 10.14, "magnetic_order": "ferromagnetic", "kind_of_order_is_decided_in_this_method": false, "net_moment_μB_per_formula_unit": 1.0, "formation_energy_with_spin_orbit_eV_per_atom": -0.936, "band_gap_with_spin_orbit_eV": 1.77, "dimensions_of_bonding": 0, "is_polar": false, "nearest_neighbours_Å": {"N–H": 1.02, "Re–O": 1.72, "Cu–N": 2.02}, "neighbours": {"Cu": "4 N at 2.02 Å and 2 O at 2.47 Å [CuN₄O₂ octahedron, uneven bonds, angles 86 to 94°]", "Re": "4 O (1 at 1.72, 2 at 1.73 and 1 at 1.74 Å) [ReO₄ tetrahedron]", "O1, O3 and O4": "1 Re at 1.72 to 1.74 Å", "O2": "1 Re at 1.73 Å and 1 Cu at 2.47 Å (Re–O–Cu 129°)", "N1 and N2": "3 H at 1.02 Å and 1 Cu at 2.02 Å", "H1, H2, H4, H5 and H6": "1 N at 1.02 Å, facing 1 O at 2.03 to 2.10 Å (N–H···O 148 to 176°)", "H3": "1 N at 1.02 Å, facing 1 O at 2.34 Å (N–H···O 129°)"}, "shortest_distances_of_other_pairs_Å": {"Cu–Re": 3.81}, "lowest_mixture_of_other_formulas": [{"formula": "NH4ReO4", "space_group": "I4_1/a", "share_of_atoms": 0.648, "formation_energy_eV_per_atom": -1.185, "structure_is_from": "the Materials Project"}, {"formula": "NH3·H2O", "space_group": "Pbca", "share_of_atoms": 0.259, "formation_energy_eV_per_atom": -0.675}, {"formula": "CuReN2", "space_group": "P6_3/mmc", "share_of_atoms": 0.037, "formation_energy_eV_per_atom": -0.211, "structure_is_from": "our own calculations"}, {"formula": "N2", "space_group": "P4_2/mnm", "share_of_atoms": 0.028, "formation_energy_eV_per_atom": -0.047, "structure_is_from": "the Materials Project"}, {"formula": "Cu", "share_of_atoms": 0.028}], "energy_above_that_mixture_meV_per_atom": 11}, "notes_on_the_results": {"notes": ["DFT reaches this structure both by itself and after a learned potential has taken the relaxation's first steps. No distortion of lower symmetry was looked for, except any that an order of spins or orbitals brings, so the crystal may be unstable against one.", "Another state ties with parallel spins, which are shown by convention.", "The lowest orders that were compared lie within 1 meV per magnetic atom of each other, so in this method the crystal would order only below about 10 K, if at all, unless other pairs of spins couple more strongly.", "Through its 2 O and 4 N, Cu shares corners with 2 Re. Through its 4 O, Re shares a corner with 1 Cu.", "The strongest bonds, judged by their lengths, form separate CuRe₂O₈N₄H₁₂ groups, and the shortest contact between those is O–H at 2.03 Å. Between atoms other than H it is O–O at 2.87 Å.", "The formation energy is relative to fcc Cu, hcp Re, O₂ molecules, N₂ molecules and H₂ molecules.", "The magnetic order is undecided, since the lowest states are too close to rank with confidence.", "The gap depends on the order: in r²SCAN+rVV10 and on the same k-points, another state, with opposed spins and no net moment, has a gap that is 0.12 eV wider.", "The band gap runs from the top of the valence bands at the zone-boundary point k = (0, 0, 0.5) in the majority spin to the bottom of the conduction bands at a point near k = (0.32, 0.36, 0.34) in the other. The least direct gap within one spin lies at the zone-boundary point k = (0, 0.5, 0.5). Here k is in the reciprocal axes of the conventional cell."]}, "run_times": {"relaxation_and_ground_state": ["The learned potential PET-MAD, first guess at the structure, which DFT may not use (27 atoms): 25 s on 4 vCPUs (AMD EPYC).", "r²SCAN+rVV10 single point, 16 runs: from 6 s (27 atoms, 36 k-points, light settings) to 19 s (54 atoms, 18 k-points, spin-polarised, light settings) on 16 vCPUs (AMD EPYC), summing to 3.0 min.", "r²SCAN+rVV10 relaxation, 5 runs (spin-polarised): from 15 s (27 atoms, 36 k-points, 6 steps) to 37 s (54 atoms, 90 k-points, 2 steps) on 16 vCPUs (AMD EPYC), summing to 2.0 min.", "r²SCAN+rVV10 single point with band energies, 4 runs (27 atoms, spin-polarised): from 9 s (3×3×3 k-mesh, bands at 19 k-points) to 35 s (180 k-points, bands at 156 k-points) on 16 vCPUs (AMD EPYC), summing to 1.7 min.", "r²SCAN+rVV10+SOC single point with band energies (27 atoms, 3×3×3 k-mesh, bands at 19 k-points): 28 s on 16 vCPUs (AMD EPYC).", "Together these used 1.9 vCPU-hours."]}}